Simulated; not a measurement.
{"formula": "LiC5H3O2N4·2H2O", "space_group": "P1", "property": "Seebeck coefficient against doping and temperature", "of": {"carriers": "electrons"}, "method": {"name": "Boltzmann equation at a constant relaxation time, on HSE06's bands with spin–orbit coupling, as our own script fitted them to its levels and r²SCAN's", "program": "The DFT code and BoltzTraP2 26.3.1", "known_error": "In our only tests with gaps over 1 eV in r²SCAN, on three oxides and TiCoSb, whose gaps reach 2.2 eV, it fell short of all 14 measured coefficients, typically by a third."}, "notes": ["BoltzTraP2 interpolated the bands from 190 k-points that symmetry leaves distinct, and misses further points near the edges by about 1 meV.", "Each mass is that of one parabolic band with as many electrons and the same conductivity or Seebeck coefficient.", "While one sign of carrier conducts, the coefficient depends on how the relaxation time changes with energy, and not on its length. The second set of values has scattering in proportion to the density of states, which in doped crystals missed measurements by more, nearly always falling short, and sometimes had the wrong sign.", "The highest power factor is sought among the dopings of 10¹⁷ to 10²¹ per cm³ that give the coefficient the carriers' own sign, and leave the Fermi level within 0.5 eV of the gap.", "Doping only moves the Fermi level in the static crystal's bands, which is crude at 10²¹ per cm³. Phonon drag and polarons are left out, and whether the crystal can be so doped or so heated isn't calculated.", "The remaining notes are on the crystal's structure and ground state.", "The gap in r²SCAN+rVV10 is typically 20 to 30% too narrow, by our tests."], "caution": "Some of these results are doubtful; see the notes after them.", "values": {"net_doping_per_cm3": [1e+18, 1e+19, 1e+20, 1e+21], "seebeck_coefficient_microvolt_per_K": {"300 K": [-622, -424, -229, -61], "600 K": [-693, -495, -297, -111], "900 K": [-730, -532, -334, -140]}, "seebeck_coefficient_with_scattering_by_density_of_states_microvolt_per_K": {"300 K": [-579, -382, -194, -28], "600 K": [-656, -458, -261, -77], "900 K": [-698, -500, -302, -112]}, "seebeck_coefficient_by_axis_microvolt_per_K": {"best conducting": {"300 K": [-626, -428, -234, -72], "600 K": [-704, -506, -309, -126], "900 K": [-743, -544, -347, -153]}, "second": {"300 K": [-617, -419, -223, -37], "600 K": [-671, -473, -274, -68], "900 K": [-696, -498, -298, -92]}, "third": {"300 K": [-558, -359, -162, -2], "600 K": [-623, -425, -227, -44], "900 K": [-673, -475, -278, -99]}}, "conductivity_over_relaxation_time_1e18_per_ohm_m_s": {"300 K": [0.012, 0.12, 1.2, 9.2], "600 K": [0.0097, 0.097, 0.95, 7.8], "900 K": [0.0079, 0.079, 0.77, 6.5]}, "conductivity_over_relaxation_time_by_axis_1e18_per_ohm_m_s": {"best conducting": {"300 K": [0.024, 0.24, 2.3, 20], "600 K": [0.02, 0.2, 2.0, 18], "900 K": [0.017, 0.17, 1.7, 15]}, "second": {"300 K": [0.012, 0.12, 1.1, 7.6], "600 K": [0.0086, 0.085, 0.83, 5.6], "900 K": [0.0061, 0.06, 0.59, 4.2]}, "third": {"300 K": [0.00098, 0.0097, 0.082, 0.23], "600 K": [0.00046, 0.0045, 0.041, 0.19], "900 K": [0.00027, 0.0027, 0.026, 0.15]}}, "fermi_level_above_the_conduction_band_bottom_eV": {"300 K": [-0.13, -0.07, 0.0, 0.12], "600 K": [-0.31, -0.19, -0.06, 0.09], "900 K": [-0.51, -0.33, -0.15, 0.06]}, "conductivity_mass_in_electron_masses": {"300 K": [2.3, 2.3, 2.4, 3.1], "600 K": [2.9, 2.9, 3.0, 3.6], "900 K": [3.6, 3.6, 3.6, 4.3]}, "seebeck_mass_in_electron_masses": {"300 K": [2.7, 2.7, 2.6, 2.1], "600 K": [2.3, 2.3, 2.3, 2.0], "900 K": [2.1, 2.1, 2.1, 1.8]}, "highest_power_factor_over_relaxation_time_1e10_W_per_m_K2_s": {"300 K": 6.8, "600 K": 12, "900 K": 14}, "doping_at_that_power_factor_per_cm3": {"300 K": 2e+20, "600 K": 4e+20, "900 K": 6e+20}, "seebeck_coefficient_at_that_power_factor_microvolt_per_K": {"300 K": -167, "600 K": -179, "900 K": -187}, "gap_of_these_bands_eV": 4.29}, "structure": {"cell": {"a": 4.434, "b": 5.44, "c": 8.351, "alpha": 105.48, "beta": 103.2, "gamma": 94.7}, "sites": [["Li", "1a", -0.0038, 0.0018, 0.0005], ["C", "1a", 0.1162, 0.6483, 0.5011], ["C", "1a", 0.2314, 0.6192, 0.7643], ["C", "1a", 0.7942, 0.9838, 0.5326], ["C", "1a", 0.93, 0.7681, 0.264], ["C", "1a", 0.9769, 0.822, 0.6062], ["O", "1a", 0.3772, 0.2153, 0.166], ["O", "1a", 0.6456, 0.1468, 0.6044], ["O", "1a", 0.7402, 0.2554, 0.9455], ["O", "1a", 0.8858, 0.7556, 0.1067], ["N", "1a", 0.0528, 0.8007, 0.7713], ["N", "1a", 0.1019, 0.6138, 0.3342], ["N", "1a", 0.2767, 0.5209, 0.6047], ["N", "1a", 0.7877, 0.9469, 0.3617], ["H", "1a", 0.3025, 0.3752, 0.2219], ["H", "1a", 0.3364, 0.5517, 0.8715], ["H", "1a", 0.4111, 0.3791, 0.5733], ["H", "1a", 0.4986, 0.2528, 0.0886], ["H", "1a", 0.6471, 0.0503, 0.2973], ["H", "1a", 0.6917, 0.2129, 0.8187], ["H", "1a", 0.8249, 0.4414, 0.993]], "relaxed_in": "r²SCAN+rVV10", "starting_structure": "a measured one from the Crystallography Open Database"}, "ground_state": {"method": "r²SCAN+rVV10", "program": "dft", "energy_above_hull_meV_per_atom": 81, "magnetic_order": "none"}, "notes_on_the_results": {"notes": ["The bands are r²SCAN's, corrected by a fit to HSE06's own levels at 62 k-points. Near the edges the fit misses a point that is left out of it by about 1 meV, on average.", "The bands have a gap of 4.29 eV, against a gap of 3.53 eV in r²SCAN with spin–orbit coupling.", "Within 0.3 eV of their bottom, the conduction bands have minima at the zone-boundary point k = (0, 0.5, 0) (one valley). Here k is in the reciprocal axes of the conventional cell. Valleys with a barrier of under 15 meV between them count as one.", "The values without an axis are for grains of all orientations side by side. In so low a symmetry the axes are the conductivity's principal ones, which are found anew at each doping and temperature. It can conduct under 5% as well along the third as it does at best, so the coefficient there is of little use.", "The remaining notes are on the crystal's structure and ground state.", "Its volume ends 5% smaller than in the measured structure from which it began. The calculation leaves out thermal and zero-point expansion."]}, "run_times": {"this_property": ["r²SCAN single point (21 atoms, 60 k-points): 13 s on 4 vCPUs (AMD EPYC).", "r²SCAN single point (21 atoms, 216 k-points): 14 s on 16 vCPUs (AMD EPYC).", "r²SCAN single point with band energies, 2 runs (21 atoms, 60 k-points): 7 s (bands at 36 k-points) and 14 s (bands at 196 k-points) on 16 vCPUs (AMD EPYC).", "r²SCAN+SOC single point with band energies, 3 runs (21 atoms, 60 k-points): from 11 s (bands at 14 k-points) to 36 s (bands at 121 k-points) on 16 vCPUs (AMD EPYC), summing to 73 s.", "Gaussian-process model of a hybrid's correction to the bands, 3 runs: 1 s each on 4 vCPUs (AMD EPYC), summing to 3 s.", "HSE06+SOC single point with band energies, 2 runs (21 atoms, 24 k-points, light settings): 86 s (bands at 20 k-points) and 88 s (bands at 28 k-points) on 16 vCPUs (AMD EPYC).", "BoltzTraP2, band interpolation and Boltzmann transport (21 atoms, 6 bands, 190 irreducible k-points): 4 s on 4 vCPUs (AMD EPYC).", "BoltzTraP2, band interpolation and search for valleys (21 atoms, 6 bands, 190 irreducible k-points): 2 s on 4 vCPUs (AMD EPYC).", "Together these used 77 vCPU-minutes."]}}